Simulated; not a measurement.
{"formula": "PdPt2", "space_group": "I4/mmm", "property": "surface energy and work function", "of": {"face": "(0 0 1)", "terminations": ["Pd, with Pt at 1.97 Å beneath it as cut", "Pt, with Pt at 1.98 Å beneath it as cut"]}, "method": {"name": "r²SCAN on a slab", "program": "dft", "known_error": "In our r²SCAN tests on four faces of Fe and Ni, work functions were 0.25 to 1.0 eV too low, and Fe's mean surface energy matched measurement; other magnets' are untested."}, "notes": ["The slab was started in the crystal's magnetic order, and no other was tried at the face.", "The surface stress is rough: in our test on one face of a metal, it went from 0.8 to 1.9 N/m with the mesh and the thickness.", "The moments are sizes, for each element's outermost atoms, however deep those lie. Each is within a sphere whose radius is about 0.4 of its atom's shortest bond, so a change in that bond at the face changes the value by that alone.", "The cut breaks 52.0 Pd–Pt (2.78 Å) bonds per nm², for the two new faces together.", "The slab's two sides differ, so its energy and stress are their means, and any pair of numbers is in the order of the terminations.", "The slab is bare and stoichiometric. A learned potential (PET-OMat) chose its cut and starting positions, from which r²SCAN relaxed it, with its middle held. A reconstruction may have been missed, and no other thickness was tried.", "The values leave out spin–orbit coupling.", "The remaining notes are on the crystal's structure and ground state.", "Another structure of this formula, one from our own calculations in space group P-1, lies 12 meV per atom below the crystal."], "caution": "The crystal's structure or ground state is in some doubt; see the notes after the results.", "structure": {"cell": {"a": 2.773, "c": 11.834}, "sites": [["Pd", "2a", 0, 0, 0], ["Pt", "4e", 0, 0, 0.3337]], "relaxed_in": "r²SCAN", "starting_structure": "a calculated one from the Alexandria database", "slab": {"atoms": 6, "thickness_A": 11.8, "surface_cell": {"a": 2.77, "b": 2.77, "gamma": 90.0}}}, "values": {"mean_surface_energy_J_per_m2": 1.95, "work_function_eV": [5.02, 5.79], "mean_tensile_surface_stress_averaged_over_directions_N_per_m": 2.7, "outer_atoms_move_out_from_slab_middle_A": [{"Pd": -0.04}, {"Pt": -0.06}], "moment_within_spheres_of_topmost_atoms_μB": [{"Pd": 0.15, "Pt": 0.18}, {"Pd": 0.02, "Pt": 0.08}], "their_moment_within_spheres_in_the_crystal_μB": [{"Pd": 0.36, "Pt": 0.36}, {"Pd": 0.36, "Pt": 0.36}]}, "ground_state": {"method": "r²SCAN", "program": "dft", "energy_above_hull_meV_per_atom": 14, "magnetic_order": "ferromagnetic"}, "notes_on_the_results": {"notes": ["Another cut of this face gives 2.07 J/m².", "The remaining notes are on the crystal's structure and ground state.", "DFT often gives a metal weak moments that the real one lacks, so this one's may not be real.", "The moments vanish in a run with spin–orbit coupling, so the magnetic order that is given may exist only without it."]}, "run_times": {"this_property": ["The learned potential PET-OMat, first guess at the structure, which DFT may not use (6 atoms): 8 s on 4 vCPUs (AMD EPYC).", "The learned potential PET-OMat, screening and relaxations of candidate slabs, 3 runs (at most 96 atoms): from 15 s (1 face) to 2.7 min (13 faces) on 16 vCPUs, summing to 3.6 min.", "r²SCAN relaxation in a fixed cell, 5 runs (spin-polarised, cell with vacuum, 4 steps): from 21 s (12 atoms, 91 k-points) to 81 s (24 atoms, 39 k-points) on 16 vCPUs (AMD EPYC), summing to 5.1 min.", "r²SCAN relaxation in a fixed cell, 2 runs (6 atoms, 169 k-points, spin-polarised, cell with vacuum, 3 steps): 32 to 34 s each on 4 vCPUs (AMD EPYC).", "r²SCAN single point, 12 runs: from 16 s (6 atoms, 2,400 k-points, spin-polarised) to 2.5 min (24 atoms, 100 k-points, spin-polarised, cell with vacuum) on 16 vCPUs, summing to 9.8 min.", "r²SCAN single point, 2 runs (6 atoms): 47 s (400 k-points, spin-polarised, cell with vacuum) and 50 s (2,500 k-points) on 4 vCPUs (AMD EPYC).", "Together these used 5.1 vCPU-hours.", "These runs were for 5 cuts of its faces together."]}}